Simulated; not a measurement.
{"material": "Pnma GeSe(100) on Fm-3m CsH(111)", "family": "junctions of semiconductors and insulators", "design": {"substrate": "CsH", "film": "GeSe", "fit": 1}, "method": "One abrupt interface between two stoichiometric slabs in vacuum, at 0 K, with the film strained to the substrate. Indices are on the axes of each space group's standard setting. Each crystal was relaxed beforehand in r²SCAN+rVV10 in VASP. The learned potential PET-MAD ranked its faces and endings, and with D3 chose the arrangement, and but for magnetic metals and some other magnets set the film's thinning and inner displacements and each slab's far face, which DFT holds as they are. r²SCAN+rVV10 in our DFT code (PAW, 480 eV, dipole correction) relaxed up to 6 Å on each side of the interface, and the same atoms of each slab alone, for up to three pairs of endings. The values are those of the pair with the highest work of separation less the cost of its two cuts, which is the potential's less what the bare slabs gain in DFT. Band edges are those of the unstrained bulk crystals in HSE06, plus any spin–orbit shift from r²SCAN in VASP, lined up by the atoms' potentials in each slab's middle, and followed to the interface along any field there.", "check_against_measurements": {"summary": "The valence offsets were compared with published measurements on 103 pairs, whatever face was measured, and the conduction offsets on 40, many of them derived from measured gaps. They were 0.91 and 0.93 eV off (root mean square). Half of the valence offsets were within 0.38 eV, but 19 missed by over 1 eV, and the worst by 3.9 eV. Sorted afterwards, those with a face that is said to be made neutral by a partly filled plane, or with a warning of a field, did no better than predicting no change, and those with a gap of over 6 eV were about 1.2 eV off. The work and the dipole are unchecked. About a fifth of the library was added after this comparison: most of its magnets, ordered alloys and semimetals, every crystal of over 24 atoms, and those with Pr, Nd or a noble gas.", "properties": {"valence offset": {"bar": "missed, with a mean error in a change of 0.92 eV, against a bar of 0.35 and 1.76 for predicting no change", "least_change_taken_as_resolved": "0.95 eV"}, "conduction offset": {"bar": "missed, with a mean error in a change of 0.70 eV, against a bar of 0.35 and 1.42 for predicting no change", "least_change_taken_as_resolved": "0.95 eV"}}}, "known_limit": "Our DFT code often warns that a k-mesh, which is shifted off Γ, lacks the crystal's symmetry. For 107 bulk crystals with that warning, the HSE06 gaps were within 0.1 eV of VASP's. Its effect on the slabs is untested.", "warnings": ["Nothing tests how far the two crystals would react in time, or whether this interface could be grown. Other faces, endings or oxygen contents can give very different values."], "caution": "Some of these results are doubtful; see the notes after them.", "substrate": {"formula": "CsH", "space_group": "Fm-3m", "lattice_lengths_A": [6.315, 6.315, 6.315], "face": "(111)", "cells_in_the_ending": 2, "outer_planes_before_relaxing": "Cs, H₂ at 1.8 Å", "on_the_relaxed_bare_face": "each element's outermost atom lies at a depth of 0.0 Å for Cs and 1.3 Å for H", "hse06_gap_eV": 3.22, "r2scan_rvv10_gap_without_spin_orbit_coupling_eV": 2.56, "spin_orbit_coupling_included": true, "bare_ionisation_energy_eV": 2.34, "bare_electron_affinity_eV": -0.88}, "film": {"formula": "GeSe", "space_group": "Pnma", "lattice_lengths_A": [10.904, 3.785, 4.571], "face": "(100)", "cells_in_the_ending": 1, "outer_planes_before_relaxing": "GeSe, GeSe at 2.6 Å", "on_the_relaxed_bare_face": "each element's outermost atom lies at a depth of 0.0 Å for Ge and 0.2 Å for Se", "note": "The lattice lengths are the unstrained crystal's, and the bare levels the strained film's.", "hse06_gap_eV": 1.33, "r2scan_rvv10_gap_without_spin_orbit_coupling_eV": 1.04, "spin_orbit_coupling_included": true, "bare_ionisation_energy_eV": 4.94, "bare_electron_affinity_eV": 3.61}, "fit": "2 cells of GeSe(100) on 2 of CsH(111), with [001] along [1-10], in 34.5 Å² and 60 atoms; the film is strained by +2.1% and −2.3% in the plane and +0.5% along its normal", "values": {"valence_offset_eV": -0.9, "conduction_offset_eV": -2.79, "work_of_separation_J_per_m2": 0.21, "shortest_distance_across_A": 3.89, "interface_dipole_eV": 1.69, "alignment": "staggered (type II), with the lower conduction edge in GeSe and the higher valence edge in CsH"}, "standard_errors": {"valence_offset_eV": 0.2, "conduction_offset_eV": 0.2, "interface_dipole_eV": 0.2}, "definitions": {"valence_offset_eV": "The film's valence edge less the substrate's.", "conduction_offset_eV": "The film's conduction edge less the substrate's.", "work_of_separation_J_per_m2": "The energy to part the interface into two relaxed slabs, with the film still strained.", "shortest_distance_across_A": "The shortest distance between an atom of the substrate and one of the film.", "interface_dipole_eV": "How far joining raises the film's levels against the substrate's, from where a common vacuum level puts them.", "standard_errors": "Rough allowances for tied endings, a field in a slab, charge in r²SCAN's bands or a semimetal's gap on the k-mesh. They aren't statistical, and leave out the method's own error."}, "search": ["the learned potential PET-MAD, with D3's dispersion, relaxed 32 placings, and has a work of separation of 0.39 J/m² for this one", "CsH(111) is made neutral by a partly filled outer plane, and ends, before relaxing and in 2 cells of its face, in Cs, H₂ at 1.8 Å", "GeSe ends, before relaxing and in one cell of its face, in GeSe, GeSe at 2.6 Å"], "other_endings": [], "bonding": "shortest distance across 3.89 Å (Ge–Cs, the film's atom first); contacts within 1.17 times their covalent radii and 0.7 Å of both atoms' shortest: Ge–Cs 5.8 per nm² at 3.89–3.94 Å, Se–Cs 5.8 per nm² at 3.91–3.92 Å", "structure": {"cell_A": [[-2.233, 3.867, 0.0], [-6.698, -3.867, 0.0], [0.0, 0.0, 60.48]], "symbols": "Cs H H Cs Cs H H Cs Cs H H Cs Cs H H Cs Cs H H Cs Ge Se Se Ge Ge Se Se Ge Ge Se Se Ge Ge Se Se Ge Ge Se Se Ge Ge Se Se Ge Ge Se Se Ge Ge Se Se Ge Ge Se Se Ge Ge Se Se Ge", "substrate_atoms": 20, "positions_from_the_learned_potential_A": [[-7.0, 1.07, 7.48], [-6.55, -3.77, 9.3], [-4.76, -0.21, 8.82], [-4.4, 2.6, 10.6], [-6.74, -1.31, 11.08], [-6.64, 1.32, 12.72], [-2.31, 1.23, 12.64], [-2.23, 3.87, 14.49], [-4.47, 0.0, 14.49], [-4.47, 2.58, 16.31], [-6.7, -1.29, 16.31], [-4.47, -2.58, 18.14], [-2.23, 1.29, 18.14], [-8.85, 0.04, 19.85], [-4.55, -0.04, 19.76], [-2.24, -1.27, 21.53], [-6.68, -1.29, 22.11], [-6.38, 1.46, 23.65], [-2.36, 1.23, 23.05], [-4.06, 0.23, 25.13], [-2.51, 1.17, 53.0], [-8.39, -0.25, 52.82], [-2.25, 0.73, 50.53], [-6.43, -3.65, 50.34], [-3.08, 2.25, 47.47], [-7.26, -2.12, 47.22], [-3.35, 2.72, 44.97], [-6.98, -2.58, 44.73], [-2.48, 1.18, 41.99], [-8.35, -0.25, 41.74], [-2.21, 0.72, 39.49], [-6.39, -3.65, 39.24], [-3.08, 2.25, 36.51], [-7.26, -2.12, 36.26], [-3.35, 2.72, 34.01], [-6.98, -2.58, 33.77], [-2.44, 1.18, 30.95], [-8.32, -0.25, 30.7], [-2.15, 0.68, 28.43], [-8.55, 0.17, 28.23], [-5.86, -0.76, 53.0], [-5.04, 1.68, 52.82], [-5.6, -1.21, 50.53], [-3.08, -1.71, 50.34], [-6.43, 0.32, 47.47], [-3.91, -0.18, 47.22], [-6.7, 0.79, 44.97], [-3.64, -0.65, 44.73], [-5.83, -0.75, 41.99], [-5.0, 1.68, 41.74], [-5.56, -1.22, 39.49], [-3.04, -1.72, 39.24], [-6.43, 0.32, 36.51], [-3.91, -0.18, 36.26], [-6.7, 0.79, 34.01], [-3.64, -0.65, 33.77], [-5.81, -0.76, 30.96], [-4.97, 1.68, 30.73], [-5.52, -1.25, 28.44], [-5.23, 2.12, 28.3]], "relaxed_positions_A": [[-7.0, 1.07, 7.48], [-6.55, -3.77, 9.3], [-4.76, -0.21, 8.82], [-4.4, 2.6, 10.6], [-6.74, -1.31, 11.08], [-6.64, 1.32, 12.72], [-2.31, 1.23, 12.64], [-2.23, 3.87, 14.49], [-4.47, 0.0, 14.49], [-4.47, 2.58, 16.31], [-6.7, -1.29, 16.31], [-4.47, -2.58, 18.14], [-2.23, 1.29, 18.14], [-8.86, 0.04, 19.95], [-4.52, -0.02, 19.86], [-2.21, -1.27, 21.52], [-6.69, -1.29, 22.0], [-6.39, 1.47, 23.69], [-2.35, 1.24, 23.19], [-4.15, 0.2, 25.08], [-2.51, 1.16, 52.95], [-8.38, -0.26, 52.77], [-2.25, 0.72, 50.48], [-6.42, -3.65, 50.29], [-3.07, 2.24, 47.42], [-7.25, -2.12, 47.18], [-3.35, 2.71, 44.92], [-6.98, -2.59, 44.68], [-2.48, 1.18, 41.94], [-8.34, -0.26, 41.69], [-2.2, 0.71, 39.45], [-6.39, -3.66, 39.2], [-3.07, 2.24, 36.46], [-7.25, -2.12, 36.22], [-3.35, 2.71, 33.96], [-6.98, -2.59, 33.72], [-2.44, 1.16, 30.94], [-8.33, -0.27, 30.69], [-2.18, 0.68, 28.44], [-8.58, 0.17, 28.22], [-5.85, -0.77, 52.95], [-5.04, 1.68, 52.77], [-5.6, -1.21, 50.48], [-3.08, -1.72, 50.29], [-6.42, 0.31, 47.42], [-3.91, -0.19, 47.18], [-6.7, 0.78, 44.92], [-3.63, -0.65, 44.68], [-5.83, -0.76, 41.94], [-4.99, 1.68, 41.69], [-5.55, -1.22, 39.45], [-3.04, -1.72, 39.2], [-6.42, 0.31, 36.46], [-3.91, -0.19, 36.22], [-6.7, 0.78, 33.96], [-3.63, -0.65, 33.72], [-5.81, -0.79, 30.95], [-4.98, 1.66, 30.74], [-5.53, -1.25, 28.44], [-5.24, 2.1, 28.29]], "largest_force_eV_per_A": 0.025}, "notes_on_the_results": {"warnings": ["The slab of CsH carries a field, by which its levels are put 0.12 eV higher at the interface than in its middle. The values are less sure for that.", "CsH's bare levels, and so the dipole, are those of its partly filled plane, and may be far from a real surface's. So may the line-up, where the crystals hardly bond.", "In r²SCAN's narrower gaps the two crystals' bands overlap, so charge that passes between them may make the offsets too small.", "The calculated cell of GeSe differs in shape from its measured one by over 5%, so the fit and the strains may not be the real crystal's."]}, "run_times": ["structure search with the learned potential PET-MAD and D3 (60 atoms): 197 s on 16 vCPUs (AMD EPYC).", "r²SCAN+rVV10 potentials and edges of a bulk crystal in our DFT code, 2 runs (2 to 8 atoms): 3 to 7 s each on 16 vCPUs (AMD EPYC).", "HSE06 band edges of a bulk crystal in our DFT code, 2 runs (2 to 8 atoms): 4 to 10 s each on 16 vCPUs (AMD EPYC).", "r²SCAN+rVV10 relaxation of a slab in our DFT code, 3 runs (20 to 60 atoms): 26 to 644 s each on 16 vCPUs (Intel Xeon).", "r²SCAN+rVV10 single point of a slab in our DFT code, 3 runs (20 to 60 atoms): 30 to 172 s each on 16 vCPUs (AMD EPYC, Intel Xeon)."]}